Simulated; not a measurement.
{"formula": "SrMnTi(PO4)3", "space_group": "Cc", "property": "relaxed structure and formation energy", "method": {"name": "r²SCAN+U (U = 1.7 eV on Mn and 1.4 eV on Ti)", "program": "dft", "known_error": "On oxides and halides with a U in our tests, it missed measured formation enthalpies by 0.03 eV per atom and volumes by 1% on average. Its competing phases and elements may have used any of our builds. Put on one zero, their energies agreed within 0.13 meV per atom in nine of ten, but about one magnetic run in fifty ended in another state."}, "notes": ["A learned potential took the relaxation's first steps, and DFT finished it. No distortion of lower symmetry was looked for, except any that an order of spins or orbitals brings, so the crystal may be unstable against one.", "The hull is built from a list of measured and predicted phases of these elements, in the same method. Most of those were relaxed by a learned potential and then loosely by DFT, which in a few left the potential's cell as it was.", "The energies of the metals with a U, and of O₂, F₂ and Cl₂, each have a shift that is fitted to measured formation enthalpies.", "A label such as P1 counts that element's sites, in the structure's order.", "Our list of phases has no other structure of this formula, so none was compared.", "In our tests on oxides, the gap in r²SCAN with a U missed measured ones by 0.5 eV on average, and was about as often too wide as too narrow.", "r²SCAN+U can choose the wrong magnetic order, or give one to a crystal that really has none.", "With a U, an order of the d orbitals can distort a crystal far more than it really does."], "caution": "Some of these results are doubtful; see the notes after them.", "structure": {"cell": {"a": 14.867, "b": 8.398, "c": 9.18, "beta": 124.82}, "sites": [["Sr", "4a", 0, 0.2334, 0], ["Mn", "4a", 0.1446, 0.2468, 0.4444], ["Ti", "4a", 0.3552, 0.252, 0.0457], ["P", "4a", 0.1045, 0.1011, 0.7425], ["P", "4a", 0.2488, 0.4642, 0.2337], ["P", "4a", 0.3941, 0.1044, 0.7477], ["O", "4a", 0.0102, 0.1908, 0.7318], ["O", "4a", 0.0926, 0.1016, 0.5683], ["O", "4a", 0.099, 0.0743, 0.2819], ["O", "4a", 0.1685, 0.4302, 0.576], ["O", "4a", 0.18, 0.3467, 0.2548], ["O", "4a", 0.2099, 0.1791, 0.8981], ["O", "4a", 0.2953, 0.1836, 0.5873], ["O", "4a", 0.3267, 0.4392, 0.9067], ["O", "4a", 0.3279, 0.376, 0.2028], ["O", "4a", 0.391, 0.0781, 0.2242], ["O", "4a", 0.4012, 0.1311, 0.921], ["O", "4a", 0.4947, 0.172, 0.7621]], "relaxed_in": "r²SCAN+U (U = 1.7 eV on Mn and 1.4 eV on Ti)", "before_relaxation": {"source": "a guess, made by putting other elements into a known structure and scaling its cell", "space_group": "R3c", "cell": {"a": 8.606, "c": 22.849}, "sites": [["Sr", "6a", 0, 0, 0], ["Mn", "6a", 0, 0, 0.148], ["Ti", "6a", 0, 0, 0.349], ["P", "18b", 0.0016, 0.2872, 0.2478], ["O", "18b", 0.0296, 0.1925, 0.9074], ["O", "18b", 0.0375, 0.2093, 0.193], ["O", "18b", 0.1652, 0.4644, 0.9702], ["O", "18b", 0.1667, 0.4748, 0.2561]]}}, "values": {"formation_energy_eV_per_atom": -2.775, "energy_above_hull_meV_per_atom": 21, "band_gap_eV": 1.17, "gap_is_direct": true, "least_direct_gap_eV": 1.17, "density_g_per_cm3": 3.36, "volume_Å3_per_atom": 13.07, "magnetic_order": "ferromagnetic", "kind_of_order_is_decided_in_this_method": true, "net_moment_μB_per_formula_unit": 4.0, "dimensions_of_bonding": 3, "is_polar": true, "nearest_neighbours_Å": {"P–O": 1.51, "Mn–O": 1.86, "Ti–O": 1.88, "Sr–O": 2.51}, "neighbours": {"Sr": "8 O (6 at 2.51 to 2.62 and 2 at 3.04 to 3.31 Å) [3 more O at 3.55 to 3.63 Å]", "Mn": "6 O at 1.86 to 2.25 Å [MnO₆ octahedron, uneven bonds, angles 79 to 99°]", "Ti": "6 O at 1.88 to 2.03 Å [TiO₆ octahedron, angles 81 to 95°]", "P1, P2 and P3": "4 O at 1.51 to 1.56 Å", "O1, O9 and O10": "1 P at 1.54 to 1.55 Å, 1 Ti at 1.99 to 2.03 Å (P–O–Ti 137 to 150°) and 1 Sr at 2.58 to 2.62 Å", "O2": "1 P at 1.51 Å, 1 Mn at 2.09 Å (P–O–Mn 136°) and 1 Sr at 3.04 Å", "O3 and O12": "1 P at 1.53 Å, 1 Mn at 1.90 to 1.99 Å (P–O–Mn 140 to 151°) and 1 Sr at 2.51 to 2.58 Å", "O4 and O7": "1 P at 1.52 to 1.53 Å and 1 Mn at 1.86 to 1.92 Å (P–O–Mn 148 to 153°)", "O5": "1 P at 1.51 Å, 1 Mn at 2.25 Å (P–O–Mn 145°) and 1 Sr at 2.53 Å", "O6 and O11": "1 P at 1.54 to 1.55 Å and 1 Ti at 1.88 to 1.93 Å (P–O–Ti 148 to 162°)", "O8": "1 P at 1.56 Å, 1 Ti at 1.91 Å (P–O–Ti 149°) and 1 Sr at 3.31 Å"}, "shortest_distances_of_other_pairs_Å": {"Sr–Mn": 3.36, "Sr–P": 3.36, "Sr–Ti": 3.43}, "lowest_mixture_of_other_formulas": [{"formula": "SrTi(PO4)2", "space_group": "C2/c", "share_of_atoms": 0.667, "formation_energy_eV_per_atom": -3.024, "structure_is_from": "the Materials Project"}, {"formula": "MnPO4", "space_group": "P2_1/c", "share_of_atoms": 0.333, "formation_energy_eV_per_atom": -2.34, "structure_is_by_analogy": true}], "energy_above_that_mixture_meV_per_atom": 21}, "notes_on_the_results": {"notes": ["The crystal's relaxation began in space group R3c with 36 atoms in the primitive cell, and didn't keep that symmetry.", "Through its 8 O, Sr shares faces with 1 Mn and 1 Ti, edges with 2 P, and corners with 1 Mn, 1 Ti and 4 P. Through its 6 O, Mn shares a face with 1 Sr, and corners with 1 Sr and 6 P. Through its 6 O, Ti shares a face with 1 Sr, and corners with 1 Sr and 6 P. Through their 4 O, P1 and P2 each share an edge with 1 Sr, and corners with 1 Sr, 2 Mn and 2 Ti. Through its 4 O, P3 shares corners with 2 Sr, 2 Mn and 2 Ti.", "The formation energy is relative to fcc Sr (ferromagnetic in r²SCAN, unlike the real metal; the moments lower that metal by about 8 meV per Sr atom), Mn's fitted energy, Ti's fitted energy, black P (measured enthalpies usually start from red P or else from white P, which lies higher) and O₂'s fitted energy.", "The gap depends on the magnetic order: on the k-points of the final runs in r²SCAN+U, an order with opposed spins at +3.5 meV per Mn has a gap about 0.4 eV wider than the given order's.", "Occupations of the d shells' natural orbitals, out of 1 for each spin, with U = 1.7 eV on Mn and 1.4 eV on Ti: Mn, majority 0.99 × 3, 0.98, 0.40 and minority 0.22, 0.13, 0.08, 0.07, 0.05; Ti, 0.27 × 2, 0.17 × 2, 0.15 in both spins.", "The electrons with a U may settle in several states, and this is the lowest that a search found in this cell. The orbitals with a U have less symmetry than the starting structure, and the atoms were free to follow.", "The band gap is direct, at the zone-boundary point k = (1, 0, 0). Both edges of the gap belong to the majority spin. Here k is in the reciprocal axes of the conventional cell."]}, "run_times": {"relaxation_and_ground_state": ["The learned potential PET-OMat, first guess at the structure, which DFT may not use (36 atoms): 16 s on 4 vCPUs (AMD EPYC).", "r²SCAN+U single point, 6 runs (36 atoms, 25 k-points, spin-polarised): 34 s to 1.7 min each on 4 vCPUs (AMD EPYC), summing to 7.5 min.", "r²SCAN+U single point, 22 runs (spin-polarised): from 13 s (36 atoms, 16 k-points, light settings) to 3.6 min (144 atoms, 24 k-points) on 16 vCPUs (AMD EPYC), summing to 19 min.", "r²SCAN+U search for the lowest filling of the orbitals, 3 runs (36 atoms, spin-polarised, light settings): from 34 s (6 k-points) to 60 s (9 k-points) on 4 vCPUs (AMD EPYC), summing to 2.5 min.", "r²SCAN+U relaxation, 2 runs (36 atoms, spin-polarised, 9 steps): 59 s (24 k-points) and 1.9 min (108 k-points) on 16 vCPUs (AMD EPYC).", "r²SCAN+U single point with band energies, 2 runs (36 atoms, 96 k-points, spin-polarised): 79 s (bands at 5 k-points) and 1.8 min (bands at 65 k-points) on 16 vCPUs (AMD EPYC).", "Together these used 7.3 vCPU-hours."]}}